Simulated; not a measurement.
{"formula": "Ba5Te4I", "space_group": "Immm", "property": "electric field gradients and quadrupole couplings", "method": {"name": "r²SCAN+rVV10", "program": "dft", "known_error": "In our tests on 74 crystals, 83 quadrupole couplings of various elements lay typically 10% from the measured ones, and within 25% four times in five, though small ones can be far off."}, "notes": ["The gradients are for atoms at rest. Vzz is the tensor's principal value of largest size. A coupling is the size of eQVzz/h, for the isotope's tabulated quadrupole moment Q (Stone, IAEA, INDC(NDS)-0833, 2021). A site's number counts its element's sites in the structure's order.", "Spin–orbit coupling is left out, which can move the gradients at and beside Te and I. In our tests it moved some heavy elements' by next to nothing, and Bi's in Bi₂Se₃ by over half."], "caution": "The crystal's structure or ground state is in some doubt; see the notes after the results.", "structure": {"cell": {"a": 4.949, "b": 6.985, "c": 24.726}, "sites": [["Ba", "2a", 0, 0, 0], ["Ba", "4i", 0, 0, 0.1991], ["Ba", "4i", 0, 0, 0.3937], ["Te", "4j", 0.5, 0, 0.0981], ["Te", "4j", 0.5, 0, 0.2993], ["I", "2d", 0.5, 0, 0.5]], "relaxed_in": "r²SCAN+rVV10", "starting_structure": "a calculated one from the Alexandria database"}, "values": {"sites": {"Ba1": {"Vzz_1e21_V_per_m2": 9.49, "asymmetry": 0.06, "isotope": "137Ba", "quadrupole_coupling_size_MHz": 54.1, "highest_NQR_line_MHz": 27.1}, "Ba2": {"Vzz_1e21_V_per_m2": -0.76, "asymmetry": 0.22, "isotope": "137Ba", "quadrupole_coupling_size_MHz": 4.32, "highest_NQR_line_MHz": 2.18}, "Ba3": {"Vzz_1e21_V_per_m2": -4.28, "asymmetry": 0.38, "isotope": "137Ba", "quadrupole_coupling_size_MHz": 24.4, "highest_NQR_line_MHz": 12.5}, "Te1": {"Vzz_1e21_V_per_m2": 2.13, "asymmetry": 0.21}, "Te2": {"Vzz_1e21_V_per_m2": 1.17, "asymmetry": 0.06}, "I": {"Vzz_1e21_V_per_m2": 1.63, "asymmetry": 0.65, "Vzz_axis": "along a", "isotope": "127I", "quadrupole_coupling_size_MHz": 27.2, "highest_NQR_line_MHz": 7.62}}}, "ground_state": {"method": "r²SCAN+rVV10", "program": "dft", "energy_above_hull_meV_per_atom": 7, "magnetic_order": "none"}, "notes_on_the_results": {"notes": ["By Löwdin's projections, I's p orbital along the axis of Vzz holds 1.76 electrons, and the two across it 1.75 each on average. These counts move charge from anions to cations, so they compare only between sites with like neighbours, and to about 0.03 electron. In our tests an imbalance of under 0.2 electron followed the gradient poorly.", "At Ba1, Ba2, Ba3, Te1 and Te2, a coarser mesh of k-points may change the gradient by up to a quarter, or by 0.04 × 10²¹ V/m² where it is small.", "The remaining notes are on the crystal's structure and ground state.", "Another structure of this formula, one built by analogy with a form of Ba₅Se₄I, in space group C2/m, lies 6 meV per atom below the crystal."]}, "run_times": {"this_property": ["r²SCAN+rVV10 single point with electric field gradients, 2 runs (10 atoms): 10 s (480 k-points) and 54 s (960 k-points) on 16 vCPUs.", "r²SCAN+rVV10 single point (10 atoms, 240 k-points): 33 s on 16 vCPUs (Intel Xeon).", "Together these used 26 vCPU-minutes."]}}